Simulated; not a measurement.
{"formula": "Ba5In5O12", "space_group": "P-1", "property": "surface energy and work function", "of": {"face": "(0 1 1)", "terminations": ["In, with O at 0.29 Å and BaO at 0.55 Å beneath it as cut", "BaO2, with In at 0.75 Å beneath it as cut"]}, "method": {"name": "r²SCAN on a slab", "program": "dft", "known_error": "In our r²SCAN tests, work functions were 0.2 eV too low on average and up to 0.7 (37 faces of 16 crystals), and five elements' mean surface energies within 21% of measurement; compounds' are untested."}, "notes": ["The surface stress is rough: in our test on one face of a metal, it went from 0.8 to 1.9 N/m with the mesh and the thickness.", "The slab's two sides differ, so its energy and stress are their means, and any pair of numbers is in the order of the terminations.", "The slab is bare and stoichiometric. A learned potential (PET-OMat) chose its cut and starting positions, from which r²SCAN relaxed it, with its middle held. A reconstruction may have been missed, and no other thickness was tried."], "caution": "Some of these results are doubtful; see the notes after them.", "structure": {"cell": {"a": 5.935, "b": 7.238, "c": 9.609, "alpha": 72, "beta": 72.67, "gamma": 88.44}, "sites": [["Ba", "1a", 0, 0, 0], ["Ba", "2i", 0.2008, 0.7876, 0.5995], ["Ba", "2i", 0.3901, 0.5988, 0.2009], ["In", "1c", 0, 0.5, 0], ["In", "2i", 0.1795, 0.2756, 0.6078], ["In", "2i", 0.4093, 0.0863, 0.2073], ["O", "1d", 0.5, 0, 0], ["O", "1g", 0, 0.5, 0.5], ["O", "2i", 0.0552, 0.9718, 0.2713], ["O", "2i", 0.1052, 0.4041, 0.7994], ["O", "2i", 0.3131, 0.2171, 0.3907], ["O", "2i", 0.3155, 0.6845, 0.9122], ["O", "2i", 0.4797, 0.1723, 0.6663]], "relaxed_in": "r²SCAN", "starting_structure": "a calculated one from the Materials Project", "slab": {"atoms": 44, "thickness_A": 12.9, "surface_cell": {"a": 5.93, "b": 10.09, "gamma": 105.3}}}, "values": {"mean_surface_energy_J_per_m2": 0.55, "work_function_eV": null, "mean_tensile_surface_stress_averaged_over_directions_N_per_m": -0.1, "outer_atoms_move_out_from_slab_middle_A": [{"In": 0.17}, {"Ba": -0.3, "O": {"least": -1.96, "greatest": 0.32}}]}, "ground_state": {"method": "r²SCAN", "program": "dft", "energy_above_hull_meV_per_atom": 76, "magnetic_order": "none"}, "notes_on_the_results": {"notes": ["The crystal has next to no gap, but the slab has one of 1.47 eV, and its Fermi level is taken at the middle of that. So its levels are unreliable, and aren't given as values.", "By its gap, even the slab's middle seems to have lost the crystal's carriers. So the surface energy and stress may depend on the slab's thickness, and needn't be a thick crystal's.", "Relaxing forms new In–O bonds of 2.10 Å in place of severed ones.", "It moves O atoms by up to 2.4 Å, so the values are of a face that has rearranged, and may no longer end as it was cut.", "The cut breaks 13.9 Ba–O (2.63 to 3.07 Å) and 6.9 In–O (2.09 to 2.24 Å) bonds per nm², besides 3.5 Ba–O (3.42 Å) contacts, for the two new faces together.", "Another cut of this face gives 0.67 J/m².", "The remaining notes are on the crystal's structure and ground state.", "The ground state's Fermi level lies about 1.4 eV above a gap of about 0.8 eV, with 1 electron between them for every 22 atoms."]}, "run_times": {"this_property": ["The learned potential PET-OMat, first guess at the structure, which DFT may not use (22 atoms): 9 s on 4 vCPUs (AMD EPYC).", "The learned potential PET-OMat, screening and relaxations of candidate slabs, 3 runs (at most 112 atoms): from 4.5 min (1 face) to 13 min (17 faces) on 16 vCPUs (AMD EPYC), summing to 22 min.", "r²SCAN relaxation in a fixed cell (88 atoms, 20 k-points, cell with vacuum, 10 steps): 12 s on one H100 GPU.", "r²SCAN relaxation in a fixed cell, 4 runs (cell with vacuum): from 2.0 min (44 atoms, 28 k-points, 9 steps) to 3.3 min (88 atoms, 16 k-points, 8 steps) on 16 vCPUs, summing to 11 min.", "r²SCAN single point, 9 runs: from 74 s (44 atoms, 320 k-points) to 5.3 min (44 atoms, 330 k-points) on 16 vCPUs, summing to 20 min.", "r²SCAN single point (22 atoms, 600 k-points): 4 s on one H100 GPU.", "r²SCAN single point with band energies, 5 runs (cell with vacuum): from 2.2 min (44 atoms, 60 k-points, bands at 22 k-points) to 5.7 min (88 atoms, 40 k-points, bands at 17 k-points) on 16 vCPUs, summing to 18 min.", "Together these used 19 vCPU-hours and 16 s of an H100.", "These runs were for 5 cuts of its faces together."]}}